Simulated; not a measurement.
{"formula": "Ti4IrZn", "space_group": "P4/mmm", "property": "electric field gradients and quadrupole couplings", "method": {"name": "r²SCAN", "program": "dft", "known_error": "These runs use's own PAW data, which differ from the ground state's."}, "notes": ["The gradients are for atoms at rest. Vzz is the tensor's principal value of largest size. A coupling is the size of eQVzz/h, for the isotope's tabulated quadrupole moment Q (Stone, IAEA, INDC(NDS)-0833, 2021). A site's number counts its element's sites in the structure's order.", "Spin–orbit coupling is left out, which can move the gradients at and beside Ir. In our tests it moved some heavy elements' by next to nothing, and Bi's in Bi₂Se₃ by over half."], "caution": "Some of these results are doubtful; see the notes after them.", "values": {"sites": {"Ti1": {"Vzz_1e21_V_per_m2": 2.09, "asymmetry": 0.0, "isotope": "49Ti", "quadrupole_coupling_size_MHz": 12.5, "highest_NQR_line_MHz": 2.67}, "Ti2": {"Vzz_1e21_V_per_m2": 0.15, "asymmetry": 0.0, "isotope": "49Ti", "quadrupole_coupling_size_MHz": 0.915, "highest_NQR_line_MHz": 0.196}, "Ir": {"Vzz_1e21_V_per_m2": -11.5, "asymmetry": 0.0, "Vzz_axis": "along c", "isotope": "191Ir", "quadrupole_coupling_size_MHz": 226, "highest_NQR_line_MHz": 113}, "Zn": {"Vzz_1e21_V_per_m2": -1.71, "asymmetry": 0.0, "isotope": "67Zn", "quadrupole_coupling_size_MHz": 5.04, "highest_NQR_line_MHz": 1.51}}}, "structure": {"cell": {"a": 3.049, "c": 10.137}, "sites": [["Ti", "2g", 0, 0, 0.332], ["Ti", "2h", 0.5, 0.5, 0.1577], ["Ir", "1a", 0, 0, 0], ["Zn", "1d", 0.5, 0.5, 0.5]], "relaxed_in": "r²SCAN", "starting_structure": "a calculated one from the Open Quantum Materials Database"}, "ground_state": {"method": "r²SCAN", "program": "dft", "energy_above_hull_meV_per_atom": 19, "magnetic_order": "none"}, "notes_on_the_results": {"notes": ["By Löwdin's projections in the DFT code, Ir's d orbitals hold 8.02 electrons, and dxy + dx²−y² − (dxz + dyz)/2 − dz² is +0.04, with z along the axis of Vzz. These counts move charge from anions to cations, so they compare only between sites with like neighbours, and to about 0.03 electron. A positive imbalance makes Vzz more positive, but uneven p orbitals, which aren't counted, often outweigh it.", "The gradient at Ir is less sure than the known error says.", "At Ti1, Ti2 and Zn, a coarser mesh of k-points may change the gradient by up to a quarter, or by 0.04 × 10²¹ V/m² where it is small."]}, "run_times": {"this_property": ["r²SCAN single point with electric field gradients (6 atoms, 4,332 k-points): 67 s on 4 vCPUs (Intel Xeon).", "r²SCAN single point with electric field gradients on a coarser k-mesh as a check (6 atoms, 1,936 k-points): 32 s on 4 vCPUs (Intel Xeon).", "r²SCAN single point (6 atoms, 972 k-points): 19 s on 4 vCPUs (AMD EPYC).", "Together these used 7.9 vCPU-minutes."]}}